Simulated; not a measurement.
{"material": "amorphous Al₀.₉Be₀.₁O₁.₂₄N₀.₁₄ on GaN", "family": "amorphous insulators on GaN and silicon carbide", "design": {"channel": "GaN", "host": "Al", "guest": "Be", "share": 0.1, "nitrogen": 0.1}, "what": "one cell of amorphous Al₀.₉Be₀.₁O₁.₂₄N₀.₁₄", "formula": "Al47Be5N7O65", "method": "Quenched from the melt with the learned potential PET-MAD, which also gave the vibrations, and relaxed with its cell in r²SCAN (our DFT code). The gap with vibrations is from one snapshot, so its difference from the gap at rest is noisy. A gap is at Γ. It passes over one filled level for every 20 anions, and up to as many empty ones that are spread over fewer than ten atoms. The optical permittivity is from r²SCAN in VASP.", "check_against_measurements": {"summary": "Barriers for holes were compared with 18 photoemission values from three groups, mostly of simple oxides on GaN. A change of insulator within one group's values was 0.63 eV off, against 1.03 eV for predicting no change, but among the metal oxides alone it was hardly better than predicting no change. Barriers for electrons failed the same check (1.6 eV off, no better than no change), and oxynitrides, the interface's own dipole and the other properties are unchecked.", "properties": {"barrier for holes": {"bar": "missed, with an error in a change of 0.63 eV, where 0.5 was allowed and predicting no change gives 1.03", "least_change_taken_as_resolved": "0.65 eV"}}, "failed": {"barrier for electrons": "an error in a change of 1.63 eV, against a bar of 0.50 and 1.60 for predicting no change"}}, "known_limit": "Against 12 measured cases on GaN and SiC, ten of this method's conduction edges were within about 0.8 eV, as often high as low. MgO's was about 3 eV too low, and that of an oxide of Al and Ti 1.5 eV too high. So a change in the barrier for electrons between insulators was no better than predicting none.", "caveats": ["By our own rule, a cell is partly crystallised if its cations' strongest Bragg peak is over half a perfect crystal's. Glassy ones have 0.15 to 0.4 of it, and some lie between.", "The hybrid's gaps of these glasses can miss those of real films by about 2 eV either way. Silica's is 9.9 eV against a measured 8.9 (Afanas'ev and Stesmans, 2000), and MgO's barriers on GaN are 2.3 eV for holes and 0.1 for electrons, against a measured 1.2 and 2.8 (Supardan and colleagues, 2019)."], "quench_ps": 14.4, "partly_crystallised": false, "gap_ev": {"r2scan": 4.154, "hse06": 5.152, "dielectric_dependent_pbe0": 6.983, "dielectric_dependent_pbe0_with_vibrations": 6.705}, "cations": {"Al": {"anions_around": 4.319, "median_bond_angstrom": 1.812}, "Be": {"anions_around": 3.4, "median_bond_angstrom": 1.619}}, "largest_force_left_ev_angstrom": 0.056, "structure_from_learned_potential": {"lattice_angstrom": [[11.386, 0.0, 0.0], [0.0, 11.386, 0.0], [0.0, 0.0, 11.386]], "sites_fractional": [["Al", 0.1043, 0.8861, 0.2976], ["O", 0.6205, 0.0415, 0.1889], ["O", 0.5859, 0.6526, 0.069], ["O", 0.9034, 0.3352, 0.66], ["Al", 0.2917, 0.5324, 0.6689], ["Al", 0.393, 0.0241, 0.4728], ["O", 0.9531, 0.8607, 0.269], ["Al", 0.9378, 0.1891, 0.5855], ["Al", 0.8382, 0.2703, 0.7829], ["Al", 0.242, 0.7568, 0.4968], ["Al", 0.5517, 0.3199, 0.4075], ["O", 0.9082, 0.3061, 0.9176], ["O", 0.3583, 0.6479, 0.4313], ["O", 0.8985, 0.4163, 0.2736], ["Be", 0.5961, 0.1053, 0.311], ["Al", 0.6738, 0.5776, 0.9614], ["Al", 0.9584, 0.9335, 0.128], ["O", 0.8416, 0.5155, 0.5116], ["Al", 0.4053, 0.087, 0.0462], ["Al", 0.4284, 0.6279, 0.0647], ["N", 0.907, 0.0259, 0.5445], ["Al", 0.3198, 0.4828, 0.2812], ["O", 0.896, 0.2751, 0.4598], ["O", 0.699, 0.0643, 0.6123], ["O", 0.6915, 0.3757, 0.3893], ["O", 0.4308, 0.4813, 0.0162], ["O", 0.097, 0.1439, 0.0177], ["Be", 0.1779, 0.6636, 0.2386], ["O", 0.0462, 0.3766, 0.0846], ["O", 0.1872, 0.6221, 0.6058], ["Be", 0.4192, 0.6941, 0.3148], ["O", 0.5091, 0.2146, 0.304], ["O", 0.2984, 0.474, 0.8064], ["Al", 0.4504, 0.4875, 0.857], ["O", 0.3294, 0.3484, 0.2055], ["O", 0.1802, 0.7605, 0.3445], ["O", 0.5335, 0.1118, 0.8042], ["N", 0.1312, 0.8374, 0.6095], ["O", 0.25, 0.3172, 0.9766], ["Al", 0.7331, 0.1115, 0.1119], ["Al", 0.3721, 0.8609, 0.9351], ["O", 0.2122, 0.9027, 0.9649], ["O", 0.7003, 0.2024, 0.9852], ["Al", 0.8288, 0.0077, 0.6915], ["Al", 0.809, 0.2825, 0.3312], ["Al", 0.1304, 0.7723, 0.9863], ["Be", 0.8799, 0.3903, 0.5415], ["Al", 0.149, 0.1365, 0.4274], ["Al", 0.5766, 0.6628, 0.6321], ["Al", 0.8063, 0.4993, 0.1834], ["O", 0.7462, 0.6893, 0.4239], ["O", 0.6869, 0.5537, 0.2605], ["O", 0.3297, 0.4198, 0.5679], ["O", 0.5093, 0.9919, 0.3704], ["O", 0.9355, 0.6674, 0.6955], ["Al", 0.4353, 0.5287, 0.5036], ["O", 0.7242, 0.683, 0.6725], ["O", 0.1648, 0.5247, 0.2715], ["Al", 0.3918, 0.0646, 0.7622], ["Al", 0.7113, 0.5322, 0.4191], ["O", 0.5435, 0.8065, 0.5726], ["O", 0.7452, 0.4569, 0.0432], ["O", 0.4316, 0.6013, 0.656], ["O", 0.5882, 0.5539, 0.5151], ["Al", 0.8054, 0.3103, 0.0308], ["Al", 0.0327, 0.469, 0.1994], ["O", 0.1313, 0.7503, 0.828], ["Al", 0.0158, 0.9107, 0.526], ["Al", 0.2923, 0.3116, 0.8257], ["N", 0.3621, 0.8993, 0.7683], ["O", 0.3065, 0.1196, 0.1682], ["O", 0.1241, 0.2801, 0.8094], ["O", 0.1049, 0.9767, 0.1712], ["Al", 0.1772, 0.0478, 0.9278], ["O", 0.8294, 0.884, 0.7737], ["Al", 0.6411, 0.6917, 0.2087], ["O", 0.117, 0.1997, 0.2927], ["Al", 0.5196, 0.9223, 0.1981], ["Al", 0.08, 0.2967, 0.9607], ["N", 0.3098, 0.1994, 0.7027], ["Al", 0.5829, 0.8508, 0.4269], ["Al", 0.5935, 0.1639, 0.6655], ["O", 0.6822, 0.2653, 0.7653], ["O", 0.4406, 0.4329, 0.3783], ["Al", 0.8442, 0.6666, 0.5589], ["O", 0.3668, 0.7099, 0.9563], ["Al", 0.1473, 0.1267, 0.1648], ["Al", 0.8745, 0.7132, 0.0683], ["O", 0.3779, 0.6126, 0.2121], ["Al", 0.3764, 0.3411, 0.0562], ["N", 0.3115, 0.1633, 0.4375], ["Al", 0.5742, 0.2328, 0.893], ["O", 0.5856, 0.5572, 0.8407], ["O", 0.929, 0.5878, 0.1414], ["O", 0.929, 0.7837, 0.4829], ["O", 0.7268, 0.9082, 0.4015], ["Al", 0.7662, 0.0406, 0.4705], ["O", 0.8503, 0.0233, 0.0901], ["O", 0.7185, 0.1468, 0.3715], ["Al", 0.2001, 0.8835, 0.7499], ["O", 0.3231, 0.0951, 0.9134], ["O", 0.9786, 0.8174, 0.0233], ["O", 0.7766, 0.7621, 0.1844], ["O", 0.0935, 0.1811, 0.5674], ["Al", 0.3538, 0.2134, 0.2851], ["O", 0.8998, 0.1349, 0.7405], ["O", 0.5216, 0.2619, 0.5534], ["O", 0.7946, 0.2461, 0.1752], ["Al", 0.1526, 0.1678, 0.7088], ["O", 0.4795, 0.2237, 0.0358], ["O", 0.3423, 0.8807, 0.5076], ["Al", 0.3609, 0.2635, 0.5666], ["O", 0.7964, 0.6752, 0.9326], ["Be", 0.4335, 0.8881, 0.6302], ["O", 0.134, 0.0279, 0.7802], ["N", 0.5318, 0.7798, 0.2869], ["Al", 0.8208, 0.7352, 0.7841], ["O", 0.1114, 0.9832, 0.4163], ["Al", 0.0823, 0.7043, 0.6871], ["Al", 0.8333, 0.8003, 0.3513], ["O", 0.1585, 0.7019, 0.1158], ["O", 0.461, 0.3342, 0.8421], ["N", 0.4488, 0.9345, 0.0582], ["O", 0.4632, 0.0356, 0.6106]]}, "structure_after_r2scan": {"lattice_angstrom": [[11.377, 0.101, 0.017], [0.101, 11.462, 0.217], [0.017, 0.217, 11.184]], "sites_fractional": [["Al", 0.1057, 0.8851, 0.295], ["O", 0.6267, 0.0426, 0.1846], ["O", 0.5822, 0.6541, 0.0676], ["O", 0.9071, 0.3328, 0.6573], ["Al", 0.2779, 0.5206, 0.6618], ["Al", 0.3952, 0.021, 0.4692], ["O", 0.9526, 0.8661, 0.2667], ["Al", 0.9364, 0.1847, 0.5846], ["Al", 0.8366, 0.2687, 0.781], ["Al", 0.2459, 0.7587, 0.5024], ["Al", 0.5563, 0.3197, 0.4023], ["O", 0.907, 0.31, 0.9147], ["O", 0.365, 0.649, 0.4424], ["O", 0.9008, 0.4112, 0.2676], ["Be", 0.5928, 0.1088, 0.3035], ["Al", 0.67, 0.5836, 0.9587], ["Al", 0.9614, 0.9384, 0.1201], ["O", 0.8479, 0.517, 0.5056], ["Al", 0.4053, 0.0879, 0.0463], ["Al", 0.4254, 0.6266, 0.0643], ["N", 0.9055, 0.0238, 0.5434], ["Al", 0.3219, 0.4805, 0.283], ["O", 0.8958, 0.2734, 0.4571], ["O", 0.6983, 0.0601, 0.6174], ["O", 0.6949, 0.3776, 0.39], ["O", 0.4288, 0.4865, 0.0046], ["O", 0.0943, 0.1487, 0.0148], ["Be", 0.1749, 0.6619, 0.2504], ["O", 0.0518, 0.3907, 0.074], ["O", 0.1857, 0.6257, 0.602], ["Be", 0.4209, 0.6933, 0.3203], ["O", 0.514, 0.2254, 0.2932], ["O", 0.2803, 0.469, 0.8053], ["Al", 0.4394, 0.4974, 0.8368], ["O", 0.3321, 0.352, 0.2041], ["O", 0.1808, 0.7594, 0.351], ["O", 0.5315, 0.1155, 0.8046], ["N", 0.1328, 0.8399, 0.6135], ["O", 0.2515, 0.3124, 0.9761], ["Al", 0.736, 0.1143, 0.1058], ["Al", 0.3706, 0.8663, 0.9431], ["O", 0.2082, 0.9036, 0.9628], ["O", 0.6989, 0.2133, 0.9805], ["Al", 0.8304, 0.0057, 0.6946], ["Al", 0.8092, 0.2806, 0.3282], ["Al", 0.1337, 0.7713, 0.9903], ["Be", 0.8846, 0.3879, 0.5354], ["Al", 0.1472, 0.1346, 0.4233], ["Al", 0.5809, 0.6411, 0.6664], ["Al", 0.8072, 0.5023, 0.1834], ["O", 0.7354, 0.6951, 0.4336], ["O", 0.6924, 0.5615, 0.2649], ["O", 0.3232, 0.4164, 0.5592], ["O", 0.4927, 0.0083, 0.3488], ["O", 0.9431, 0.6619, 0.7004], ["Al", 0.4404, 0.5237, 0.5098], ["O", 0.7334, 0.6741, 0.6779], ["O", 0.1652, 0.5218, 0.2773], ["Al", 0.3935, 0.0622, 0.7601], ["Al", 0.7102, 0.5308, 0.4255], ["O", 0.5434, 0.7855, 0.5929], ["O", 0.7424, 0.4621, 0.043], ["O", 0.4275, 0.5754, 0.674], ["O", 0.5922, 0.5475, 0.5319], ["Al", 0.803, 0.3165, 0.0282], ["Al", 0.0351, 0.4701, 0.1967], ["O", 0.1341, 0.7474, 0.8335], ["Al", 0.0153, 0.9089, 0.5251], ["Al", 0.2913, 0.3092, 0.8228], ["N", 0.3635, 0.8994, 0.7712], ["O", 0.3047, 0.1241, 0.1675], ["O", 0.1241, 0.2804, 0.8049], ["O", 0.1073, 0.9784, 0.166], ["Al", 0.1747, 0.0505, 0.9281], ["O", 0.8348, 0.8785, 0.7749], ["Al", 0.6386, 0.6972, 0.2063], ["O", 0.1048, 0.1992, 0.2882], ["Al", 0.519, 0.9284, 0.2121], ["Al", 0.0803, 0.3018, 0.9569], ["N", 0.3108, 0.1988, 0.7005], ["Al", 0.6096, 0.8008, 0.4474], ["Al", 0.5939, 0.163, 0.6631], ["O", 0.6808, 0.2663, 0.7553], ["O", 0.4488, 0.4379, 0.3784], ["Al", 0.8502, 0.6615, 0.5638], ["O", 0.3565, 0.716, 0.9625], ["Al", 0.1462, 0.1288, 0.1633], ["Al", 0.8742, 0.7196, 0.0698], ["O", 0.3799, 0.6125, 0.2164], ["Al", 0.3773, 0.3451, 0.0509], ["N", 0.3096, 0.1637, 0.4339], ["Al", 0.5714, 0.2386, 0.8865], ["O", 0.5814, 0.574, 0.8301], ["O", 0.9282, 0.592, 0.1434], ["O", 0.9277, 0.7805, 0.4822], ["O", 0.7211, 0.9063, 0.4072], ["Al", 0.7605, 0.037, 0.4725], ["O", 0.8545, 0.0298, 0.0755], ["O", 0.7136, 0.1483, 0.3728], ["Al", 0.2006, 0.885, 0.7557], ["O", 0.3216, 0.0918, 0.9129], ["O", 0.9788, 0.8202, 0.0212], ["O", 0.7747, 0.7679, 0.1862], ["O", 0.0919, 0.1779, 0.564], ["Al", 0.3601, 0.2123, 0.2807], ["O", 0.8957, 0.1322, 0.7421], ["O", 0.5199, 0.2599, 0.5486], ["O", 0.7963, 0.2444, 0.1726], ["Al", 0.1538, 0.17, 0.706], ["O", 0.477, 0.2247, 0.0297], ["O", 0.3468, 0.8787, 0.511], ["Al", 0.3593, 0.2607, 0.5592], ["O", 0.7943, 0.6775, 0.9364], ["Be", 0.4363, 0.882, 0.635], ["O", 0.1334, 0.0304, 0.7787], ["N", 0.5346, 0.7779, 0.2983], ["Al", 0.8275, 0.7316, 0.786], ["O", 0.1119, 0.9818, 0.4126], ["Al", 0.0871, 0.7057, 0.6923], ["Al", 0.8322, 0.8056, 0.349], ["O", 0.1541, 0.706, 0.1272], ["O", 0.4607, 0.3442, 0.832], ["N", 0.4469, 0.9349, 0.0673], ["O", 0.4666, 0.0319, 0.6083]]}, "run_times": ["r²SCAN and HSE06 on the channel's crystal in our DFT code (4 atoms): 11 s on 16 vCPUs (Intel Xeon).", "melt, quench and vibrations of the glass with PET-MAD, 6 runs (124 atoms): 2,206 to 2,318 s each on 4 vCPUs (AMD EPYC).", "r²SCAN relaxation of the glass in our DFT code, 6 runs (124 atoms): 86 to 354 s each on 16 vCPUs (AMD EPYC, Intel Xeon).", "levels of the glass in our DFT code, once with HSE06 and twice with dielectric-dependent PBE0, 6 runs (124 atoms): 117 to 276 s each on 16 vCPUs (AMD EPYC, Intel Xeon).", "melt and quench of the insulator on the channel with PET-MAD, 10 runs (312 atoms): 999 to 1,919 s each on 16 vCPUs (AMD EPYC, Intel Xeon).", "r²SCAN relaxation of the stack in our DFT code, 10 runs (402 atoms): 303 to 909 s each on 16 vCPUs (AMD EPYC, Intel Xeon)."]}